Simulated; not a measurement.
{"formula": "Ag2HgI4", "space_group": "P-42m", "property": "point defect", "of": {"defect": "Sr on Ag's site"}, "method": {"name": "HSE06 supercell at one k-point, with the atoms held where r²SCAN+rVV10 left them after a search in PBEsol, and corrected for its size", "program": "VASP 6.6.1, with our DFT code for the band gap and the permittivities, and pydefect 0.10.1 for the correction"}, "notes": ["Charges from +1 to −1 were calculated, in a supercell of 56 atoms whose images lie 12.7 Å apart. There, at one mean-value k-point, away from Γ, VASP relaxed ten defect structures with PBEsol, and then, with r²SCAN+rVV10, the best at each charge that the defect held. A relaxation stops, often at its first step in the second functional, once it is predicted to gain under 4 meV more in the first or 8 meV in the second, and that gain is counted. One that runs out of steps may have up to 50 meV left. The size correction (after Kumagai and Oba) uses a static permittivity of 8.7 to 9.2 by axis.", "The remaining notes are on the crystal's structure and ground state.", "r²SCAN+rVV10 puts Cu's and Ag's filled d levels too high, so such a compound's gap is typically 1 to 2 eV too narrow, and can close.", "With spin–orbit coupling a gap in r²SCAN+rVV10 is usually too narrow, so it needn't be nearer the real one than the gap without."], "caution": "Some of these results are doubtful; see the notes after them.", "values": {"host_band_gap_eV": 2.03, "stable_charges": [1, -1], "further_charges_may_be_stable": true, "transition_levels": [{"charges": "+1/-1", "above_valence_band_eV": 1.51, "below_conduction_band_eV": 0.52}]}, "structure": {"cell": {"a": 6.369, "c": 6.322}, "sites": [["Ag", "2e", 0.5, 0, 0], ["Hg", "1b", 0.5, 0.5, 0.5], ["I", "4n", 0.2319, 0.2319, 0.2668]], "relaxed_in": "r²SCAN+rVV10", "starting_structure": "a calculated one from the Materials Project"}, "ground_state": {"method": "r²SCAN+rVV10", "program": "our DFT code", "energy_above_hull_meV_per_atom": 9, "magnetic_order": "none"}, "notes_on_the_results": {"notes": ["VASP then ran HSE06 on three of the defect's structures and on the perfect cell, with the atoms held. Those are the states that were stable in r²SCAN or might become so, and the hybrid hasn't tested any other charge. The valence-band top is the perfect cell's highest level, moved by r²SCAN's step from its k-point to the true top, and the gap of 2.0 eV is HSE06's by our DFT code. These values leave out spin–orbit coupling, which narrows the ground state's gap by 0.22 eV.", "As the Fermi level rises through the gap, the defect's charge goes from +1 to −1. (+1/−1) lies 1.51 eV above the valence-band top and 0.52 eV below the conduction-band bottom. It takes more than one electron at once, but there the charge 0 lies 0.07 eV higher, so near that a negative U isn't shown.", "Counting from the valence-band top, the study from r²SCAN+rVV10's energies, in the same gap, has (+1/0) at 1.15 eV; (0/−1) at 1.40 eV.", "At a charge of +1, it has 4 I at 3.14 Å, where Ag had 4 I at 2.82 Å. At a charge of −1, it has 6 I at 3.12 to 3.71 Å, 1 Hg at 3.28 Å and 1 Ag at 3.43 Å, where Ag had 4 I at 2.82 Å (of which 1 I is now 5.08 Å away), and lies 2.6 Å off the site, and one Hg atom has moved 1.9 Å off its site.", "At a charge of −1 at least one starting structure didn't settle, or rearranged the whole cell, and is left out.", "At a charge of −1 it has moved so far that it is really an interstitial beside a vacancy. This Sr has its usual valence at a charge of +1, so at −1 the last electrons may be trapped on the host's atoms beside it. Only the nearest neighbours are listed, so longer bonds may be left out.", "Another form of this crystal is 4 meV per atom lower, so this one may be unstable to a distortion that this supercell can't hold."], "on_the_method": {"known_error": "Twenty donors' levels were 0.13 eV from measured ones on average, but the eight deeper than 0.1 eV were 0.3 off and the worst 1.2."}}, "run_times": {"this_property": ["Our DFT code, r²SCAN single point, 2 runs (7 atoms): 8 s (36 k-points) and 16 s (150 k-points) on 4 vCPUs (AMD EPYC).", "Our DFT code, r²SCAN single point with band energies, 2 runs (7 atoms, 36 k-points): 8 s (bands at 3 k-points) and 19 s (bands at 46 k-points) on 4 vCPUs (AMD EPYC).", "Our DFT code, HSE06 single point with band energies (7 atoms, 54 k-points, bands at 2 k-points): 78 s on 16 vCPUs (Intel Xeon).", "Our DFT code, r²SCAN single point with band energies (7 atoms, 5×5×5 k-mesh, bands at 4 k-points): 14 s on 4 vCPUs (Intel Xeon).", "Our DFT code, r²SCAN DFPT Γ-point phonons, permittivity and Born charges with their ground state (7 atoms, 5×5×5 k-mesh, further k-points of its own for the field's response): 60 s on 16 vCPUs (Intel Xeon).", "pydefect, finite-size charge corrections, 11 runs: 2 to 3 s each on 4 vCPUs, summing to 25 s.", "Its runs, timed or not, include those on the perfect crystal, and the semilocal search for the defect's structures."]}}